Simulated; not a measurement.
{"material": "Re on CdTe(001)", "family": "semiconductors under one contact", "design": {"semiconductor": "CdTe", "face": "(001)", "contact": "Re"}, "name": "Re on CdTe(001)", "semiconductor": "CdTe", "semiconductor_face": "(001)", "contact": "Re", "contact_structure": "hcp", "contact_space_group": "P6_3/mmc", "spin": "none, so any magnetic order is left out", "terminating_element": null, "segregated_element": null, "method": "Periodic cells of alternating semiconductor and contact, each with two interfaces and its own orientation of the contact, which takes the strain. The learned potential PET-MAD chose each cell's endings and arrangement. Our DFT code then relaxed all but the semiconductor's middle in r²SCAN (PAW, 480 eV). A barrier joins r²SCAN's Fermi level to the bulk's HSE06 band edges through the electrostatic potential in that middle, with spin–orbit coupling in the valence edge. It and the interface energy are means of the cell's two interfaces. The interface energy is against the bulk semiconductor and the strained contact, whose strain energy is the learned potential's, at the chemical potentials given, which are in the middle of any range that is left free, and against the pure element for any added atoms. That with no reservoir has each cell at the potentials that favour it least, of those that the two crystals allow. A relaxation has settled once its forces are under 0.12 eV/Å and the next step promises under 0.03 eV, or once they are under 0.35 eV/Å and two steps have gained under 0.03 eV.", "check_against_measurements": {"summary": "The calculated electron barriers were compared with 84 published values, for cleanly laid metals and a few silicides on 16 semiconductors, and their difference between two semiconductors under one contact was 0.42 eV off (root mean square), or 0.38 eV without two partly finished cases. Diamond, SiC, GaN and ZnO were then set aside, as their barriers had been 0.6 to 1.2 eV off in separate checks of changing the contact, and on the other eleven it was 0.30 eV off, against 0.58 eV for predicting none, with barriers that were 0.16 eV too low on average, and nearly 0.4 eV on ZnS, ZnTe and CdTe. The difference between two contacts on one III–V crystal was worse than predicting none, and so was that between two nitrides or other such compounds on Si or Ge. On Ge, counting a later comparison, six of the seven contacts that were calculated under 0.35 eV measure 0.49 to 0.60. The ordered alloys, InAs, GaSb, AlSb, AlP, BP, BAs, BeTe, CdSe, the polar faces of CdS, compound contacts on any of these but Si and Ge, hole barriers, interface energies and the effect of changing the face are unchecked.", "properties": {"electron barrier": {"bar": "missed, with an error in a change of 0.42 eV, against a bar of 0.40 and 1.50 for predicting no change, once two partly finished cases are counted", "least_change_taken_as_resolved": "0.45 eV"}}, "failed": {"a barrier's change between two contacts on one III–V crystal": "an error in a change of 0.22 eV, against a bar of 0.40 and 0.17 for predicting no change", "a barrier's change between two nitrides or other such compounds on Si or Ge": "an error in a change of 0.36 eV, against a bar of 0.40 and 0.26 for predicting no change"}}, "notes": ["with one cell, the barrier is that of the arrangement found, and another search could give a different one", "every interface is clean and at 0 K; the search lets the outer 3 to 4 Å of each crystal mix, which for a reactive metal can take up most or all of the contact, as that may be only 11 Å thick", "the search is short and can miss the lowest arrangement, and the barriers have no image lowering or band bending", "the k-mesh is shifted to leave out the zone's centre, so states at a band's very edge aren't sampled; a negative barrier means that the Fermi level lies in the band, and its size is rough", "VASP supplied the band edges' small steps from the k-mesh to the true extrema, and the spin–orbit shift"], "caution": "Some of these results are doubtful; see the notes after them.", "electron_barrier_eV": 0.69, "hole_barrier_eV": 0.55, "hse06_band_gap_eV": 1.24, "interface_energy_J_per_m2": 1.72, "interface_energy_with_no_reservoir_J_per_m2": 2.02, "values_are": "means over the cells", "cells_without_a_result": 0, "barrier_standard_error_eV": 0.22, "barrier_standard_error_is": "from the difference between a cell's two interfaces", "chemical_potentials_against_the_elements_eV": {"Cd": -0.57, "Te": -0.57, "Re": 0.0}, "cells": [{"contact_face": "(0001)", "contact_strains_percent": [6.4, 2.4], "area_angstrom2": 107.6, "formula": "Cd35Re120Te42", "electron_barrier_eV": 0.69, "hole_barrier_eV": 0.55, "interface_energy_J_per_m2": 1.72, "rough_electron_barriers_at_the_semiconductors_upper_and_lower_faces_from_the_field_in_its_middle_eV": [0.47, 0.91], "depth_of_the_deepest_atom_whose_bonding_differs_from_the_bulks_angstrom": 3.5, "k_mesh": [4, 4, 1], "largest_force_eV_per_angstrom": 0.118, "relaxation_settled": true, "thickest_mixed_layer_angstrom": 0.0, "contact_atoms": 120, "contact_atoms_over_3.6_angstrom_from_the_semiconductors": 90, "structure_from_the_learned_potential": {"lattice_angstrom": [[4.639, 9.278, 0.0], [-9.278, 4.639, 0.0], [-0.454, -3.036, 41.86]], "species": ["Re", "Re", "Re", "Re", "Re", "Re", "Re", "Re", "Re", "Re", "Re", "Re", "Re", "Re", "Re", "Re", "Re", "Re", "Re", "Re", "Re", "Re", "Re", "Re", "Re", "Re", "Re", "Re", "Re", "Re", "Te", "Te", "Te", "Te", "Te", "Te", "Cd", "Cd", "Cd", "Cd", "Cd", "Te", "Te", "Te", "Te", "Te", "Cd", "Cd", "Cd", "Cd", "Cd", "Te", "Te", "Te", "Te", "Te", "Cd", "Cd", "Cd", "Cd", "Cd", "Te", "Te", "Te", "Te", "Te", "Cd", "Cd", "Cd", "Cd", "Cd", "Te", "Te", "Te", "Te", "Te", "Cd", "Cd", "Cd", "Cd", "Cd", "Te", "Te", "Te", "Te", "Te", "Cd", "Cd", "Cd", "Cd", "Cd", "Te", "Te", "Te", "Te", "Te", "Cd", "Cd", "Cd", "Cd", "Cd", "Te", "Te", "Te", "Te", "Te", "Te", "Re", "Re", "Re", "Re", "Re", "Re", "Re", "Re", "Re", "Re", "Re", "Re", "Re", "Re", "Re", "Re", "Re", "Re", "Re", "Re", "Re", "Re", "Re", "Re", "Re", "Re", "Re", "Re", "Re", "Re", "Re", "Re", "Re", "Re", "Re", "Re", "Re", "Re", "Re", "Re", "Re", "Re", "Re", "Re", "Re", "Re", "Re", "Re", "Re", "Re", "Re", "Re", "Re", "Re", "Re", "Re", "Re", "Re", "Re", "Re", "Re", "Re", "Re", "Re", "Re", "Re", "Re", "Re", "Re", "Re", "Re", "Re", "Re", "Re", "Re", "Re", "Re", "Re", "Re", "Re", "Re", "Re", "Re", "Re", "Re", "Re", "Re", "Re", "Re", "Re"], "cartesian_positions_angstrom": [[-4.179, 2.345, -15.467], [-5.689, 6.976, -15.459], [-5.079, 9.754, -15.433], [-0.168, 8.81, -15.443], [2.694, 9.762, -15.442], [-3.534, 5.108, -15.432], [-2.323, 10.66, -15.426], [-1.356, 3.28, -15.419], [-0.722, 6.036, -15.398], [-4.462, 12.557, -15.407], [2.018, 6.956, -15.416], [-6.328, 4.19, -15.422], [-2.927, 7.906, -15.404], [1.403, 4.21, -15.388], [-8.502, 6.058, -15.372], [1.49, 8.634, -13.46], [-2.528, 2.025, -13.42], [-6.826, 5.753, -13.409], [-5.58, 11.322, -13.391], [-1.29, 7.649, -13.377], [-2.833, 12.252, -13.383], [-6.183, 8.526, -13.365], [-4.088, 6.685, -13.377], [-1.88, 4.848, -13.364], [-4.665, 3.871, -13.36], [-0.686, 10.357, -13.364], [0.193, 2.948, -13.261], [-3.424, 9.462, -13.252], [-0.201, 0.207, -13.211], [0.924, 5.782, -13.188], [2.169, 7.4, -11.233], [-1.153, 1.735, -11.172], [1.517, 3.992, -11.171], [-3.544, 5.144, -11.172], [-7.486, 4.516, -11.13], [-1.683, 9.134, -11.108], [-4.174, 10.995, -10.885], [0.346, 11.377, -10.915], [-4.788, 7.886, -10.86], [-0.742, 6.13, -10.818], [-9.116, 4.825, -8.409], [-0.121, 7.119, -8.283], [-4.585, 11.417, -8.125], [-4.576, 2.843, -8.269], [-4.653, 7.678, -8.12], [0.032, 2.797, -7.903], [2.128, 6.884, -6.606], [-2.422, 2.311, -6.552], [-2.364, 6.919, -6.634], [-2.094, 11.521, -6.593], [-6.83, 6.952, -6.53], [2.32, 9.278, -4.92], [-2.32, 4.639, -4.92], [-2.32, 9.278, -4.92], [-6.959, 4.639, -4.92], [-6.959, 9.278, -4.92], [-4.639, 9.278, -3.28], [0.0, 0.0, -3.28], [0.0, 4.639, -3.28], [0.0, 9.278, -3.28], [-4.639, 4.639, -3.28], [-4.639, 11.598, -1.64], [0.0, 2.32, -1.64], [0.0, 6.959, -1.64], [0.0, 11.598, -1.64], [-4.639, 6.959, -1.64], [-2.32, 6.959, 0.0], [-2.32, 11.598, 0.0], [-6.959, 6.959, 0.0], [2.32, 6.959, 0.0], [-2.32, 2.32, 0.0], [-2.32, 9.278, 1.64], [-6.959, 4.639, 1.64], [-6.959, 9.278, 1.64], [2.32, 9.278, 1.64], [-2.32, 4.639, 1.64], [0.0, 4.639, 3.28], [0.0, 9.278, 3.28], [-4.639, 4.639, 3.28], [-4.639, 9.278, 3.28], [0.0, 0.0, 3.28], [0.0, 6.959, 4.92], [0.0, 11.598, 4.92], [-4.639, 6.959, 4.92], [-4.639, 11.598, 4.92], [0.0, 2.32, 4.92], [-6.952, 7.03, 6.632], [2.351, 6.837, 6.562], [-2.302, 2.235, 6.488], [-2.322, 6.918, 6.545], [-2.337, 11.678, 6.538], [2.585, 9.23, 8.066], [-7.299, 4.655, 8.178], [2.061, 4.679, 8.291], [-2.069, 4.558, 8.23], [-2.622, 9.27, 8.254], [0.02, 9.032, 8.795], [-4.721, 4.637, 8.93], [-6.29, 9.614, 10.924], [-1.262, 4.555, 11.0], [-3.311, 9.467, 11.065], [0.3, 7.159, 11.234], [-1.163, 11.827, 11.281], [-7.528, 6.841, 11.305], [3.8, 7.949, 11.319], [-3.939, 6.367, 11.304], [-2.369, 1.761, 11.332], [2.152, 6.772, 13.248], [-5.667, 6.703, 13.357], [-4.086, 2.109, 13.372], [2.887, 9.476, 13.419], [1.584, 3.923, 13.465], [-2.116, 10.457, 13.489], [-1.215, 3.028, 13.477], [-0.566, 5.804, 13.475], [-2.758, 7.681, 13.481], [-4.948, 9.537, 13.487], [-3.352, 4.875, 13.509], [-0.012, 8.56, 13.521], [-6.18, 3.915, 13.564], [-8.329, 5.787, 13.585], [-4.277, 12.283, 13.62], [1.674, 8.272, 15.488], [-6.064, 8.279, 15.497], [-3.906, 6.442, 15.524], [-4.5, 3.638, 15.535], [1.064, 5.534, 15.519], [-1.12, 7.369, 15.531], [0.436, 2.745, 15.554], [-2.355, 1.798, 15.539], [-5.488, 11.057, 15.548], [-3.3, 9.207, 15.548], [-1.738, 4.583, 15.547], [-0.486, 10.157, 15.556], [-6.666, 5.54, 15.582], [4.407, 9.213, 15.608], [-2.618, 11.995, 15.608], [-4.318, 12.277, 17.766], [-4.934, 9.514, 17.748], [-5.532, 6.745, 17.775], [-6.144, 3.954, 17.776], [2.775, 9.512, 17.759], [2.175, 6.742, 17.771], [1.579, 3.959, 17.739], [-8.329, 5.806, 17.768], [-3.993, 2.093, 17.768], [0.031, 8.581, 17.738], [-0.584, 5.8, 17.751], [-1.22, 3.01, 17.749], [-2.135, 10.421, 17.779], [-2.762, 7.651, 17.753], [-3.378, 4.885, 17.749], [-5.454, 11.071, 19.905], [-6.072, 8.297, 19.903], [-6.682, 5.512, 19.9], [-2.661, 12.005, 19.898], [1.663, 8.294, 19.914], [1.048, 5.506, 19.898], [0.433, 2.734, 19.897], [4.445, 9.222, 19.892], [-0.492, 10.143, 19.901], [-1.115, 7.364, 19.896], [-1.731, 4.582, 19.889], [-2.348, 1.8, 19.906], [-3.292, 9.217, 19.895], [-3.899, 6.437, 19.903], [-4.511, 3.656, 19.907], [-4.304, 12.298, 22.074], [-4.925, 9.503, 22.087], [-5.544, 6.727, 22.084], [-6.161, 3.942, 22.09], [2.814, 9.509, 22.088], [2.188, 6.722, 22.088], [1.572, 3.942, 22.09], [-8.327, 5.798, 22.073], [-3.989, 2.083, 22.08], [0.024, 8.576, 22.089], [-0.592, 5.792, 22.084], [-1.206, 3.014, 22.081], [-2.144, 10.433, 22.077], [-2.759, 7.654, 22.078], [-3.37, 4.867, 22.077], [-5.421, 11.079, 24.2], [-6.067, 8.287, 24.239], [-6.695, 5.513, 24.232], [-2.672, 11.997, 24.221], [1.674, 8.29, 24.23], [1.054, 5.508, 24.239], [0.44, 2.714, 24.224], [4.464, 9.22, 24.236], [-0.502, 10.149, 24.206], [-1.128, 7.355, 24.211], [-1.741, 4.559, 24.223], [-2.341, 1.799, 24.229], [-3.284, 9.209, 24.231], [-3.9, 6.423, 24.206], [-4.508, 3.647, 24.217]]}, "structure_relaxed_in_r2scan": {"lattice_angstrom": [[4.639, 9.278, 0.0], [-9.278, 4.639, 0.0], [-0.461, -3.017, 41.89]], "species": ["Re", "Re", "Re", "Re", "Re", "Re", "Re", "Re", "Re", "Re", "Re", "Re", "Re", "Re", "Re", "Re", "Re", "Re", "Re", "Re", "Re", "Re", "Re", "Re", "Re", "Re", "Re", "Re", "Re", "Re", "Te", "Te", "Te", "Te", "Te", "Te", "Cd", "Cd", "Cd", "Cd", "Cd", "Te", "Te", "Te", "Te", "Te", "Cd", "Cd", "Cd", "Cd", "Cd", "Te", "Te", "Te", "Te", "Te", "Cd", "Cd", "Cd", "Cd", "Cd", "Te", "Te", "Te", "Te", "Te", "Cd", "Cd", "Cd", "Cd", "Cd", "Te", "Te", "Te", "Te", "Te", "Cd", "Cd", "Cd", "Cd", "Cd", "Te", "Te", "Te", "Te", "Te", "Cd", "Cd", "Cd", "Cd", "Cd", "Te", "Te", "Te", "Te", "Te", "Cd", "Cd", "Cd", "Cd", "Cd", "Te", "Te", "Te", "Te", "Te", "Te", "Re", "Re", "Re", "Re", "Re", "Re", "Re", "Re", "Re", "Re", "Re", "Re", "Re", "Re", "Re", "Re", "Re", "Re", "Re", "Re", "Re", "Re", "Re", "Re", "Re", "Re", "Re", "Re", "Re", "Re", "Re", "Re", "Re", "Re", "Re", "Re", "Re", "Re", "Re", "Re", "Re", "Re", "Re", "Re", "Re", "Re", "Re", "Re", "Re", "Re", "Re", "Re", "Re", "Re", "Re", "Re", "Re", "Re", "Re", "Re", "Re", "Re", "Re", "Re", "Re", "Re", "Re", "Re", "Re", "Re", "Re", "Re", "Re", "Re", "Re", "Re", "Re", "Re", "Re", "Re", "Re", "Re", "Re", "Re", "Re", "Re", "Re", "Re", "Re", "Re"], "cartesian_positions_angstrom": [[-4.18, 2.336, -15.491], [-5.715, 6.961, -15.475], [-5.078, 9.743, -15.445], [-0.181, 8.798, -15.452], [2.741, 9.758, -15.443], [-3.53, 5.103, -15.421], [-2.327, 10.671, -15.428], [-1.364, 3.264, -15.451], [-0.726, 6.044, -15.422], [-4.465, 12.562, -15.407], [2.0, 6.952, -15.417], [-6.336, 4.194, -15.436], [-2.919, 7.904, -15.412], [1.424, 4.205, -15.37], [-8.488, 6.067, -15.374], [1.496, 8.654, -13.482], [-2.538, 2.025, -13.464], [-6.825, 5.721, -13.419], [-5.515, 11.298, -13.43], [-1.286, 7.645, -13.413], [-2.822, 12.276, -13.389], [-6.161, 8.491, -13.39], [-4.104, 6.722, -13.427], [-1.795, 4.856, -13.386], [-4.695, 3.822, -13.391], [-0.688, 10.384, -13.395], [0.183, 2.96, -13.298], [-3.417, 9.484, -13.277], [-0.236, 0.21, -13.208], [0.876, 5.779, -13.203], [2.205, 7.376, -11.301], [-1.217, 1.813, -11.207], [1.55, 3.987, -11.205], [-3.544, 5.147, -11.276], [-7.571, 4.534, -11.12], [-1.678, 9.138, -11.138], [-4.127, 11.007, -10.9], [0.317, 11.386, -10.913], [-4.766, 7.923, -10.889], [-0.717, 6.146, -10.786], [-9.095, 4.811, -8.334], [-0.105, 7.242, -8.268], [-4.605, 11.402, -8.114], [-4.586, 2.911, -8.255], [-4.657, 7.573, -8.146], [0.011, 2.804, -7.94], [2.118, 6.893, -6.588], [-2.423, 2.309, -6.56], [-2.351, 6.919, -6.632], [-2.105, 11.523, -6.596], [-6.863, 6.96, -6.539], [2.32, 9.278, -4.92], [-2.32, 4.639, -4.92], [-2.32, 9.278, -4.92], [-6.959, 4.639, -4.92], [-6.959, 9.278, -4.92], [-4.639, 9.278, -3.28], [0.0, 0.0, -3.28], [0.0, 4.639, -3.28], [0.0, 9.278, -3.28], [-4.639, 4.639, -3.28], [-4.639, 11.598, -1.64], [0.0, 2.32, -1.64], [0.0, 6.959, -1.64], [0.0, 11.598, -1.64], [-4.639, 6.959, -1.64], [-2.32, 6.959, 0.0], [-2.32, 11.598, 0.0], [-6.959, 6.959, 0.0], [2.32, 6.959, 0.0], [-2.32, 2.32, 0.0], [-2.32, 9.278, 1.64], [-6.959, 4.639, 1.64], [-6.959, 9.278, 1.64], [2.32, 9.278, 1.64], [-2.32, 4.639, 1.64], [0.0, 4.639, 3.28], [0.0, 9.278, 3.28], [-4.639, 4.639, 3.28], [-4.639, 9.278, 3.28], [0.0, 0.0, 3.28], [0.0, 6.959, 4.92], [0.0, 11.598, 4.92], [-4.639, 6.959, 4.92], [-4.639, 11.598, 4.92], [0.0, 2.32, 4.92], [-6.954, 7.01, 6.629], [2.347, 6.858, 6.58], [-2.307, 2.205, 6.484], [-2.321, 6.919, 6.541], [-2.335, 11.678, 6.542], [2.588, 9.239, 8.111], [-7.32, 4.65, 8.195], [2.0, 4.661, 8.263], [-2.09, 4.547, 8.214], [-2.62, 9.272, 8.238], [0.012, 9.112, 8.851], [-4.732, 4.612, 8.908], [-6.299, 9.574, 10.895], [-1.291, 4.588, 10.999], [-3.341, 9.518, 11.073], [0.322, 7.099, 11.217], [-1.124, 11.788, 11.283], [-7.561, 6.817, 11.315], [3.828, 7.853, 11.348], [-3.902, 6.394, 11.318], [-2.319, 1.756, 11.384], [2.115, 6.753, 13.286], [-5.688, 6.679, 13.377], [-4.088, 2.069, 13.412], [2.89, 9.449, 13.466], [1.636, 3.928, 13.455], [-2.107, 10.45, 13.515], [-1.196, 3.072, 13.488], [-0.557, 5.798, 13.501], [-2.761, 7.712, 13.5], [-4.964, 9.515, 13.481], [-3.343, 4.854, 13.508], [-0.025, 8.54, 13.516], [-6.176, 3.894, 13.562], [-8.295, 5.766, 13.609], [-4.252, 12.327, 13.645], [1.65, 8.275, 15.491], [-6.038, 8.268, 15.498], [-3.894, 6.414, 15.494], [-4.497, 3.636, 15.535], [1.071, 5.529, 15.504], [-1.13, 7.371, 15.536], [0.443, 2.758, 15.558], [-2.346, 1.794, 15.504], [-5.476, 11.054, 15.528], [-3.299, 9.215, 15.553], [-1.736, 4.589, 15.556], [-0.477, 10.145, 15.56], [-6.637, 5.535, 15.586], [4.396, 9.231, 15.626], [-2.608, 11.988, 15.612], [-4.301, 12.256, 17.807], [-4.93, 9.504, 17.777], [-5.509, 6.732, 17.815], [-6.143, 3.936, 17.814], [2.781, 9.504, 17.795], [2.184, 6.724, 17.801], [1.585, 3.933, 17.775], [-8.312, 5.763, 17.804], [-3.976, 2.08, 17.798], [0.044, 8.568, 17.78], [-0.574, 5.776, 17.792], [-1.198, 2.995, 17.784], [-2.127, 10.393, 17.822], [-2.75, 7.629, 17.795], [-3.366, 4.861, 17.783], [-5.455, 11.078, 19.894], [-6.069, 8.304, 19.886], [-6.678, 5.524, 19.892], [-2.671, 12.019, 19.882], [1.667, 8.296, 19.897], [1.055, 5.506, 19.887], [0.437, 2.743, 19.884], [4.447, 9.231, 19.872], [-0.492, 10.155, 19.886], [-1.116, 7.371, 19.872], [-1.721, 4.59, 19.871], [-2.347, 1.801, 19.9], [-3.295, 9.227, 19.874], [-3.893, 6.443, 19.891], [-4.504, 3.666, 19.885], [-4.305, 12.308, 22.112], [-4.924, 9.508, 22.128], [-5.543, 6.739, 22.126], [-6.16, 3.946, 22.129], [2.815, 9.516, 22.13], [2.195, 6.727, 22.128], [1.581, 3.953, 22.138], [-8.332, 5.806, 22.11], [-3.986, 2.097, 22.115], [0.027, 8.573, 22.119], [-0.588, 5.796, 22.117], [-1.201, 3.021, 22.116], [-2.139, 10.435, 22.109], [-2.762, 7.664, 22.112], [-3.368, 4.87, 22.118], [-5.427, 11.11, 24.186], [-6.077, 8.331, 24.247], [-6.696, 5.541, 24.215], [-2.678, 12.03, 24.202], [1.655, 8.339, 24.215], [1.045, 5.557, 24.227], [0.431, 2.755, 24.212], [4.469, 9.26, 24.226], [-0.51, 10.195, 24.19], [-1.121, 7.394, 24.194], [-1.756, 4.594, 24.208], [-2.355, 1.833, 24.22], [-3.285, 9.239, 24.208], [-3.909, 6.479, 24.189], [-4.509, 3.688, 24.208]]}}], "notes_on_the_results": {"notes": ["in cell 1 the two interfaces together are rich in the semiconductor's anions, as the search could choose among a face's endings and add atoms; a real contact with fewer to draw on could have another barrier", "the search could add or remove atoms at the chemical potentials given, as if from a reservoir, and the interface energy includes what that gained; had the two crystals been their only source, with pure elements left over, the same cells would give 2.02 J/m², or less if those elements reacted in turn", "the calculated gap is 0.2 to 0.4 eV narrower than the measured one"]}, "run_times": ["structure search with the learned potential PET-MAD, 2 runs (169 to 197 atoms): 916 to 1,308 s each on 16 vCPUs (AMD EPYC).", "r²SCAN relaxation in our DFT code (197 atoms): 514 s on 60 vCPUs (Intel Xeon).", "r²SCAN single point in our DFT code (197 atoms): 2,259 s on 60 vCPUs (Intel Xeon)."]}